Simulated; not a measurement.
{"formula": "K5LiBr6", "space_group": "C2/m", "property": "electric field gradients and quadrupole couplings", "method": {"name": "r²SCAN+rVV10", "program": "dft", "known_error": "In our tests on 74 crystals, 83 quadrupole couplings of various elements lay typically 10% from the measured ones, and within 25% four times in five, though small ones can be far off."}, "notes": ["The gradients are for atoms at rest. Vzz is the tensor's principal value of largest size. A coupling is the size of eQVzz/h, for the isotope's tabulated quadrupole moment Q (Stone, IAEA, INDC(NDS)-0833, 2021). A site's number counts its element's sites in the structure's order.", "The remaining notes are on the crystal's structure and ground state.", "The gap of a halide in r²SCAN+rVV10 is typically 25 to 35% too narrow, by our tests."], "caution": "Some of these results are doubtful; see the notes after them.", "values": {"sites": {"K1": {"Vzz_1e21_V_per_m2": -1.41, "asymmetry": 1.0, "isotope": "39K", "quadrupole_coupling_size_MHz": 2.05, "highest_NQR_line_MHz": 1.19}, "K2": {"Vzz_1e21_V_per_m2": -0.78, "asymmetry": 0.41, "isotope": "39K", "quadrupole_coupling_size_MHz": 1.14, "highest_NQR_line_MHz": 0.587}, "K3": {"Vzz_1e21_V_per_m2": 0.68, "asymmetry": 0.08, "isotope": "39K", "quadrupole_coupling_size_MHz": 0.996, "highest_NQR_line_MHz": 0.498}, "Li": {"Vzz_1e21_V_per_m2": -0.012, "asymmetry": 0.13, "isotope": "7Li", "quadrupole_coupling_size_MHz": 0.012, "highest_NQR_line_MHz": 0.006}, "Br1": {"Vzz_1e21_V_per_m2": 4.14, "asymmetry": 0.44, "Vzz_axis": "towards a neighbouring Li", "isotope": "79Br", "quadrupole_coupling_size_MHz": 30.9, "highest_NQR_line_MHz": 15.9}, "Br2": {"Vzz_1e21_V_per_m2": 3.91, "asymmetry": 0.28, "Vzz_axis": "towards a neighbouring Li", "isotope": "79Br", "quadrupole_coupling_size_MHz": 29.2, "highest_NQR_line_MHz": 14.8}}}, "structure": {"cell": {"a": 7.828, "b": 13.55, "c": 7.802, "beta": 109.62}, "sites": [["K", "2a", 0, 0, 0], ["K", "4g", 0, 0.3279, 0], ["K", "4h", 0, 0.1653, 0.5], ["Li", "2d", 0, 0.5, 0.5], ["Br", "4i", 0.2733, 0, 0.7342], ["Br", "8j", 0.2323, 0.3454, 0.7342]], "relaxed_in": "r²SCAN+rVV10", "starting_structure": "a calculated one from the Alexandria database"}, "ground_state": {"method": "r²SCAN+rVV10", "program": "dft", "energy_above_hull_meV_per_atom": 34, "magnetic_order": "none"}, "notes_on_the_results": {"notes": ["By Löwdin's projections, Br1's p orbital along the axis of Vzz holds 1.92 electrons, and the two across it 1.93 each on average; Br2's p orbital along the axis of Vzz holds 1.92 electrons, and the two across it 1.93 each on average. These counts move charge from anions to cations, so they compare only between sites with like neighbours, and to about 0.03 electron. In our tests an imbalance of under 0.2 electron followed the gradient poorly.", "Where the asymmetry is near 1, Vzz's sign and axis say little."]}, "run_times": {"this_property": ["r²SCAN+rVV10 single point with electric field gradients (12 atoms, 5×5×5 k-mesh): 15 s on 16 vCPUs (Intel Xeon).", "r²SCAN+rVV10 single point (12 atoms, 5×5×5 k-mesh): 15 s on 16 vCPUs (Intel Xeon).", "Together these used 8.0 vCPU-minutes."]}}